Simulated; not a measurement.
{"formula": "CePdI6", "space_group": "P-31m", "property": "Bader charges", "method": {"name": "r²SCAN+rVV10, with Bader's analysis of the density", "program": "our DFT code", "known_error": "In our tests on over 100 crystals, our DFT code's and VASP's mean charges of an element differed by 0.01 e in the median, and by about 0.3 e at most, in perchlorates, where our DFT code's match a calculation with all the electrons."}, "notes": ["A Bader charge is not an oxidation state: in a salt it's usually smaller, and in an alloy it also counts how the atoms share the space.", "Our own script averages the atoms' charges, and gives any maximum of the density on a bond between two like atoms of a non-metal or metalloid to those atoms.", "The values leave out spin–orbit coupling.", "The remaining notes are on the crystal's structure and ground state.", "r²SCAN leaves the 4f electron of trivalent Ce at the Fermi level, which can make an insulator a metal. A partly filled 4f shell has several states in r²SCAN, and a calculation can end in one that is up to 0.1 eV per atom above the lowest.", "Without a U, the gap in r²SCAN+rVV10 of a compound with moments on an open d shell can be several times too narrow.", "r²SCAN+rVV10 can choose the wrong magnetic order, or give one to a crystal that really has none."], "caution": "The crystal's structure or ground state is in some doubt; see the notes after the results.", "values": {"mean_charges_e": {"Ce": 1.82, "Pd": 0.29, "I": -0.35}, "mean_basin_volumes_Å3": {"Ce": 20.1, "Pd": 17.9, "I": 45.7}}, "structure": {"cell": {"a": 7.207, "c": 6.972}, "sites": [["Ce", "1a", 0, 0, 0], ["Pd", "1b", 0, 0, 0.5], ["I", "6k", 0.3261, 0, 0.2707]], "relaxed_in": "r²SCAN+rVV10", "starting_structure": "a calculated one from the Alexandria database"}, "ground_state": {"method": "r²SCAN+rVV10", "program": "our DFT code", "energy_above_hull_meV_per_atom": 86, "magnetic_order": "antiferromagnetic"}, "notes_on_the_results": {"notes": ["The remaining notes are on the crystal's structure and ground state.", "In its magnetic order, a distortion strains the crystal by up to 0.6% and shifts atoms by up to 0.03 Å, which is averaged out in the structure that is given.", "The ground state's band edges weren't searched for again with spin–orbit coupling, so its gap with that may be too wide.", "Its Ce comes out tetravalent, with no moment, which is doubtful in a compound without N, O, F or Cl: in our tests Ce was trivalent in all 30 such compounds that had a gap and a measured structure, though most of their formulas ask for that. So the real crystal, if it exists, may have moments on Ce, and then a narrower gap or none, whatever the method's usual error."]}, "run_times": {"this_property": ["Our DFT code, r²SCAN+rVV10 single point with Bader charges (16 atoms, 96 k-points, spin-polarised): 3.2 min on 16 vCPUs (Intel Xeon)."]}}